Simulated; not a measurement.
{"material": "Pt₃Sn(111) on KCl(001) (rock salt structure)", "family": "metal films on oxides and halides", "design": {"metal": "Pt3Sn(111)", "substrate": "KCl(001)"}, "interface": "Pt₃Sn(111) on KCl(001) (rock salt structure)", "metal_structure": "L1₂", "model": "A clean film on a clean face, at 0 K. It is strained to a common cell with at least six of its atoms to a layer, and never to a smaller one or a multiple of that, even where the two lattices match, so it usually meets the face at many different sites. The work of adhesion is the work to part them, or twice the metal's surface energy if that is less. The contact angle follows from it by the Young–Dupré equation.", "method": "r²SCAN+rVV10 with PAW at 450 eV, in the DFT code. The learned potential PET-MAD searched for the face's reconstruction and the film's placing, and DFT relaxed the lowest that it found, with the ceramic's lower half held and the film's outer layers rigid. There is no dipole correction. Each material's crystal and surface energy, and an insulator's band edges, were calculated once beforehand, and aren't among this design's timed runs.", "check_against_measurements": {"summary": "The work of adhesion was compared with published wetting, mostly read at second hand (Harding 1970, Ogino 1973, Li 1992, Gladkikh 2015, and others). Nearly all is of liquid drops, whose works were divided by 0.78, the median ratio of the liquids' measured tensions to the calculated surface energies. On 46 pairs, changes were 0.73 J/m² off, against 0.84 for predicting none, but changes of substrate alone were no better than predicting none, and Fe, Co and Ni on silica came out about 1 J/m² too low. So the least change is supported only for a change of metal. A single contact angle, fitted to all pairs, does better, at 0.60. Pairs that reacted in the laboratory were left out, though some are allowed here, such as Ti on MgO. The angle was not scored, and the height and the barrier are unchecked. Three pairs that were found later, on Y₂O₃ and BaTiO₃, were missed by 0.4 to 0.6 J/m², and leave those figures nearly as they are. Only 16 of the listed crystals were compared, so the rest are unchecked, as are films of Sb, Bi and compounds.", "properties": {"work of adhesion": {"bar": "missed, with an error in a change of 0.73 J/m² where at most 0.45 was allowed, and 73% of signs right where 80% were needed", "least_change_taken_as_resolved": "0.8 J/m²"}}, "failed": {"a work of adhesion's change between two substrates": "an error in a change of 0.68 J/m², against a bar of 0.45 and 0.60 for predicting no change"}}, "warnings": ["To fit the cell, the film is strained by over 7% in one direction, far more than a thick film would hold. The work to part is that strained film's, while the metal's surface energy, which sets the contact angle and caps the work of adhesion, is the unstrained one.", "The film is perfectly ordered, and none of its elements is let gather at a face. Its contact angle is only formal."], "work_of_adhesion_J_per_m2": 0.4, "work_to_part_J_per_m2": 0.4, "work_to_part_before_sides_relax_J_per_m2": 0.49, "work_to_part_by_PET_MAD_J_per_m2": 0.16, "given_back_as_sides_relax_J_per_m2": {"film": 0.05, "ceramic": 0.04}, "contact_angle_degrees": 140, "metal_surface_energy_J_per_m2": 1.71, "ceramic_surface_energy_mean_of_both_faces_J_per_m2": 0.21, "first_layer_above_highest_ceramic_atom_angstrom": 2.63, "first_layer_to_nearest_ceramic_atom": {"Pt–K": {"least_angstrom": 3.36, "mean_angstrom": 3.75, "film_atoms": 12, "film_atoms_near_the_least": 6, "near_means_within_angstrom": 0.35}, "Pt–Cl": {"least_angstrom": 2.52, "mean_angstrom": 3.77, "film_atoms": 12, "film_atoms_near_the_least": 1, "near_means_within_angstrom": 0.35}, "Sn–K": {"least_angstrom": 3.42, "mean_angstrom": 3.72, "film_atoms": 4, "film_atoms_near_the_least": 3, "near_means_within_angstrom": 0.35}, "Sn–Cl": {"least_angstrom": 2.84, "mean_angstrom": 3.46, "film_atoms": 4, "film_atoms_near_the_least": 1, "near_means_within_angstrom": 0.35}}, "in_the_top_angstrom_of_a_cell_of_the_bare_face": "1 Cl and 1 K", "area_angstrom2": 116.6, "film_principal_strains": [0.0996, -0.0477], "angle_as_laid_between_film_shortest_in_plane_bond_and_face_shortest_repeat_degrees": 11.3, "k_mesh": [4, 2, 1], "electron_barrier_with_HSE06_edges_eV": 3.42, "ceramic_HSE06_gap_on_its_mesh_eV": 6.6, "barrier_range_over_the_middle_atoms_eV": 0.79, "barrier_definition": "The bulk's HSE06 conduction edge, lined up on the electrostatic potential at the slab's middle atoms, less the slab's r²SCAN+rVV10 Fermi level. The range is the span of those atoms' line-ups. That span is between single sites of a thin, relaxed slab, and isn't the mean's error. In 173 test designs the innermost atoms alone moved the mean by at most about 0.25 eV.", "bulk_HSE06_and_r2SCAN_edges_seconds_on_16_CPUs": 6, "crystals": ["Pt₃Sn is indexed in Pm-3m, with a = 4.010 Å, as DFT relaxed it. It started from the Crystallography Open Database's entry 1523555, which PET-MAD relaxed first."], "structure_relaxed_by_PET_MAD": {"cell_angstrom": [[4.409, 4.409, 0.0], [-13.227, 13.227, 0.0], [0.0, 0.0, 27.426]], "elements": ["K", "K", "K", "K", "K", "K", "Cl", "Cl", "Cl", "Cl", "Cl", "Cl", "K", "K", "K", "K", "K", "K", "Cl", "Cl", "Cl", "Cl", "Cl", "Cl", "K", "K", "K", "K", "K", "K", "Cl", "Cl", "Cl", "Cl", "Cl", "Cl", "Pt", "Pt", "Pt", "Pt", "Pt", "Pt", "Pt", "Pt", "Pt", "Pt", "Pt", "Pt", "Sn", "Sn", "Sn", "Sn", "Pt", "Pt", "Pt", "Pt", "Pt", "Pt", "Pt", "Pt", "Pt", "Pt", "Pt", "Pt", "Sn", "Sn", "Sn", "Sn", "Pt", "Pt", "Pt", "Pt", "Pt", "Pt", "Pt", "Pt", "Pt", "Pt", "Pt", "Pt", "Sn", "Sn", "Sn", "Sn", "Pt", "Pt", "Pt", "Pt", "Pt", "Pt", "Pt", "Pt", "Pt", "Pt", "Pt", "Pt", "Sn", "Sn", "Sn", "Sn"], "positions_angstrom": [[-6.612, 11.022, 5.518], [-11.021, 11.022, 5.518], [-2.203, 6.613, 5.518], [-6.612, 6.613, 5.518], [-11.021, 15.431, 5.518], [-2.203, 2.204, 5.518], [-8.818, 8.818, 5.5], [-8.818, 13.227, 5.5], [-4.409, 4.409, 5.5], [-4.409, 8.818, 5.5], [0.0, 0.0, 5.5], [0.0, 4.409, 5.5], [-8.818, 8.818, 8.635], [-8.818, 13.227, 8.635], [-4.409, 4.409, 8.635], [-4.409, 8.818, 8.635], [0.0, 0.0, 8.635], [-0.0, 4.409, 8.635], [-6.613, 11.022, 8.635], [-11.022, 11.022, 8.635], [-2.204, 6.613, 8.635], [-6.613, 6.613, 8.635], [2.204, 2.204, 8.635], [-2.204, 2.204, 8.635], [-6.602, 11.087, 11.852], [-6.66, 15.5, 11.874], [-2.214, 6.578, 11.845], [-2.156, 11.02, 11.897], [2.133, 2.207, 11.781], [2.218, 6.589, 11.704], [-8.798, 8.889, 11.753], [-8.87, 13.292, 11.711], [-4.379, 4.331, 11.784], [-4.369, 8.827, 11.741], [-0.077, 0.011, 11.708], [0.037, 4.486, 12.413], [3.035, 3.994, 15.238], [-9.121, 11.71, 15.236], [-3.565, 10.823, 15.253], [-2.45, 5.345, 15.243], [0.394, 4.968, 14.967], [-11.808, 12.664, 15.145], [-6.341, 11.494, 15.206], [-5.204, 6.034, 15.172], [0.595, 2.152, 15.183], [-7.039, 14.295, 15.174], [-6.165, 8.734, 15.162], [-0.651, 7.674, 15.108], [-2.147, 2.598, 15.099], [-9.764, 14.518, 14.968], [-8.832, 9.026, 14.682], [-3.372, 8.103, 14.975], [-0.624, 3.398, 17.346], [-8.367, 15.467, 17.329], [-7.275, 9.947, 17.374], [-1.757, 8.858, 17.359], [-3.387, 3.817, 17.357], [2.129, 2.7, 17.429], [-9.986, 10.43, 17.449], [-4.498, 9.326, 17.368], [1.729, 5.473, 17.334], [-10.331, 13.226, 17.382], [-4.84, 12.135, 17.405], [-3.732, 6.608, 17.412], [-0.95, 6.113, 17.303], [0.083, 0.586, 17.329], [-7.616, 12.699, 17.329], [-6.494, 7.183, 17.373], [0.456, 6.686, 19.611], [-11.669, 14.402, 19.611], [-6.157, 13.3, 19.611], [-5.055, 7.789, 19.611], [-1.197, 1.726, 19.611], [-8.913, 13.851, 19.611], [-7.811, 8.34, 19.611], [-2.3, 7.238, 19.611], [-1.748, 4.482, 19.611], [-9.464, 16.606, 19.611], [-8.362, 11.095, 19.611], [-2.851, 9.993, 19.611], [1.007, 3.931, 19.611], [-11.117, 11.646, 19.611], [-5.606, 10.544, 19.611], [-4.504, 5.033, 19.611], [2.66, 4.482, 21.926], [-9.464, 12.198, 21.926], [-3.953, 11.095, 21.926], [-2.851, 5.584, 21.926], [-0.095, 5.033, 21.926], [-12.22, 12.749, 21.926], [-6.708, 11.646, 21.926], [-5.606, 6.135, 21.926], [0.456, 2.277, 21.926], [-7.26, 14.402, 21.926], [-6.157, 8.891, 21.926], [-0.646, 7.789, 21.926], [-2.3, 2.828, 21.926], [-10.015, 14.953, 21.926], [-8.913, 9.442, 21.926], [-3.402, 8.34, 21.926]]}, "structure_relaxed_by_DFT": {"cell_angstrom": [[4.409, 4.409, 0.0], [-13.227, 13.227, 0.0], [0.0, 0.0, 27.426]], "elements": ["K", "K", "K", "K", "K", "K", "Cl", "Cl", "Cl", "Cl", "Cl", "Cl", "K", "K", "K", "K", "K", "K", "Cl", "Cl", "Cl", "Cl", "Cl", "Cl", "K", "K", "K", "K", "K", "K", "Cl", "Cl", "Cl", "Cl", "Cl", "Cl", "Pt", "Pt", "Pt", "Pt", "Pt", "Pt", "Pt", "Pt", "Pt", "Pt", "Pt", "Pt", "Sn", "Sn", "Sn", "Sn", "Pt", "Pt", "Pt", "Pt", "Pt", "Pt", "Pt", "Pt", "Pt", "Pt", "Pt", "Pt", "Sn", "Sn", "Sn", "Sn", "Pt", "Pt", "Pt", "Pt", "Pt", "Pt", "Pt", "Pt", "Pt", "Pt", "Pt", "Pt", "Sn", "Sn", "Sn", "Sn", "Pt", "Pt", "Pt", "Pt", "Pt", "Pt", "Pt", "Pt", "Pt", "Pt", "Pt", "Pt", "Sn", "Sn", "Sn", "Sn"], "positions_angstrom": [[-6.612, 11.022, 5.518], [-11.021, 11.022, 5.518], [-2.203, 6.613, 5.518], [-6.612, 6.613, 5.518], [-11.021, 15.431, 5.518], [-2.203, 2.204, 5.518], [-8.818, 8.818, 5.5], [-8.818, 13.227, 5.5], [-4.409, 4.409, 5.5], [-4.409, 8.818, 5.5], [0.0, 0.0, 5.5], [0.0, 4.409, 5.5], [-8.818, 8.818, 8.635], [-8.818, 13.227, 8.635], [-4.409, 4.409, 8.635], [-4.409, 8.818, 8.635], [0.0, 0.0, 8.635], [0.0, 4.409, 8.635], [-6.613, 11.022, 8.635], [-11.022, 11.022, 8.635], [-2.204, 6.613, 8.635], [-6.613, 6.613, 8.635], [2.204, 2.204, 8.635], [-2.204, 2.204, 8.635], [-6.619, 11.113, 11.847], [-6.696, 15.545, 11.873], [-2.24, 6.619, 11.791], [-2.143, 11.03, 11.867], [2.125, 2.257, 11.748], [2.221, 6.654, 11.706], [-8.818, 8.917, 11.833], [-8.9, 13.322, 11.697], [-4.386, 4.348, 11.754], [-4.375, 8.855, 11.737], [-0.095, 0.065, 11.678], [0.023, 4.562, 12.467], [3.044, 4.024, 15.242], [-9.11, 11.701, 15.211], [-3.571, 10.814, 15.205], [-2.484, 5.317, 15.221], [0.374, 4.92, 14.94], [-11.826, 12.638, 15.157], [-6.366, 11.521, 15.172], [-5.252, 6.062, 15.154], [0.614, 2.131, 15.182], [-7.071, 14.295, 15.155], [-6.179, 8.752, 15.122], [-0.628, 7.692, 15.098], [-2.136, 2.568, 15.107], [-9.791, 14.521, 14.954], [-8.849, 9.02, 14.675], [-3.374, 8.092, 14.973], [-0.581, 3.442, 17.306], [-8.339, 15.474, 17.31], [-7.243, 9.962, 17.337], [-1.721, 8.879, 17.328], [-3.36, 3.803, 17.34], [2.161, 2.687, 17.401], [-9.965, 10.421, 17.414], [-4.473, 9.32, 17.328], [1.661, 5.444, 17.302], [-10.334, 13.204, 17.354], [-4.85, 12.12, 17.364], [-3.755, 6.579, 17.384], [-1.011, 6.146, 17.286], [0.056, 0.597, 17.34], [-7.624, 12.705, 17.322], [-6.532, 7.213, 17.344], [0.468, 6.67, 19.577], [-11.657, 14.385, 19.577], [-6.146, 13.283, 19.577], [-5.044, 7.772, 19.577], [-1.186, 1.709, 19.577], [-8.901, 13.834, 19.577], [-7.799, 8.323, 19.577], [-2.288, 7.221, 19.577], [-1.737, 4.465, 19.577], [-9.452, 16.59, 19.577], [-8.35, 11.078, 19.577], [-2.839, 9.976, 19.577], [1.019, 3.914, 19.577], [-11.106, 11.63, 19.577], [-5.594, 10.527, 19.577], [-4.492, 5.016, 19.577], [2.672, 4.465, 21.892], [-9.452, 12.181, 21.892], [-3.941, 11.078, 21.892], [-2.839, 5.567, 21.892], [-0.084, 5.016, 21.892], [-12.208, 12.732, 21.892], [-6.697, 11.63, 21.892], [-5.595, 6.118, 21.892], [0.468, 2.26, 21.892], [-7.248, 14.385, 21.892], [-6.146, 8.874, 21.892], [-0.635, 7.772, 21.892], [-2.288, 2.812, 21.892], [-10.004, 14.936, 21.892], [-8.901, 9.425, 21.892], [-3.39, 8.323, 21.892]]}, "notes_on_the_results": {"warnings": ["The ceramic's top, from which the height is taken, is at its highest Cl, and 0.71 Å above the bare face's. Of the atoms in its outer 1 Å, 1 of 6 Cl has risen by 0.73 Å and 3 of 6 K have risen by 0.12 to 0.15 Å. The rest have kept their heights within 0.1 Å."]}, "run_times": ["search of a film's placings with PET-MAD (100 atoms): 60 s on 16 vCPUs (AMD EPYC).", "r²SCAN+rVV10 relaxation of a slab, 5 runs (36 to 100 atoms): 52 to 400 s each on 16 vCPUs (Intel Xeon).", "r²SCAN+rVV10 levels of a slab (100 atoms): 92 s on 16 vCPUs (Intel Xeon)."]}